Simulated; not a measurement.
{"formula": "BaAlNbO5", "space_group": "C2/c", "property": "point defect", "of": {"defect": "F on O's site", "site": ["O", "8f", 0.204, 0.4281, 0.8987]}, "method": {"name": "r²SCAN supercell at one k-point, searched from several starting structures in PBEsol, relaxed in VASP, given its energies by single points in our DFT code, corrected for its size, and set against HSE06's band edges", "program": "VASP 6.6.1 for the supercells' structures, with our DFT code for their energies, our DFT code for the band edges and the permittivity, and pydefect 0.10.1 for the correction", "known_error": "Twenty donors' levels were 0.15 eV from measured ones on average, but the seven deeper than 0.1 eV were 0.4 off and the worst 1.4; formation energies were 0.5 eV off for Schottky and Frenkel pairs, nearly all in halides, and a like calculation of neutral oxygen vacancies was 0.8 eV off. All those tests but the oxygen vacancies' had VASP's energies for the supercells, and not our DFT code's. The cells weren't relaxed again in our DFT code, which would usually change the energies only slightly. A capture's relaxation and emission peak are more sensitive to that."}, "notes": ["Charges from +1 to −1 were calculated, in a supercell of 80 atoms whose images lie 10.6 Å apart. There, at one mean-value k-point, away from Γ, VASP relaxed twelve defect structures with PBEsol, and then, with r²SCAN, the best at each charge that the defect held. A relaxation stops, often at its first step in the second functional, once it is predicted to gain under 4 meV more in the first or 8 meV in the second, and that gain is counted. One that runs out of steps may have up to 50 meV left. The size correction (after Kumagai and Oba) uses a static permittivity of 13 to 146 by axis. Of three sites it is on the one that is lowest at a charge of +1, by 0.24 and 0.44 eV in PBEsol. Its other charges were started only there, and on another site its levels may differ.", "Only the nearest neighbours are listed, so longer bonds may be left out. In such a compound of Nb, HSE06's gap may be too wide as well as too narrow, and the levels' depths err with it. The edges' error also passes into the formation energies of charged states, and of those with a shallow or localised carrier.", "The remaining notes are on the crystal's structure and ground state.", "In a wide-gap oxide of Ti, V, Nb, Ta, Mo or W, the gap in r²SCAN is typically 0 to 15% below the measured edge of absorption, by our tests."], "caution": "Some of these results are doubtful; see the notes after them.", "structure": {"cell": {"a": 7.042, "b": 9.358, "c": 7.524, "beta": 114.39}, "sites": [["Ba", "4e", 0, 0.3321, 0.25], ["Al", "4e", 0, 0.6898, 0.25], ["Nb", "4a", 0, 0, 0], ["O", "4e", 0, 0.0556, 0.25], ["O", "8f", 0.0856, 0.1989, 0.605], ["O", "8f", 0.204, 0.4281, 0.8987]], "relaxed_in": "r²SCAN", "starting_structure": "a guess, made by putting other elements into a known structure and scaling its cell"}, "values": {"host_band_gap_eV": 4.48, "stable_charges": [1, 0], "further_charges_may_be_stable": true, "transition_levels": [{"charges": "+1/0", "above_valence_band_eV": 3.89, "below_conduction_band_eV": 0.59, "kind": "electron localised at the defect"}], "formation_energy_with_fermi_level_at_valence_band_top_eV": {"+1": -3.37, "0": 0.51}, "formation_energy_with_fermi_level_in_mid_gap_eV": -1.13, "growth_for_these_energies": {"favours_the_defect": "most", "chemical_potentials_from_elements_at_0_K_eV": {"F": -4.7, "O": -3.8}, "in_equilibrium_with": ["the phases into which the crystal would decompose, in its place", "solid BaNb₂O₆ from the Materials Project", "solid Ba₅Nb₄O₁₅ from the Materials Project", "solid BaF₂ from the Materials Project", "solid Ba₉Nb₁₀O₃₀ from the Materials Project"]}, "unpaired_electrons": {"+1": 0, "0": 1}, "capture_of_a_carrier": {"charge_before": 0, "captures": "hole", "zero_phonon_line_eV": 3.89, "relaxation_energy_eV": 1.02, "mean_phonon_energy_meV": 82, "huang_rhys_factor": 12.4, "classical_barrier_to_nonradiative_capture_eV": 2.0, "emission_peak_if_radiative_eV": 2.86, "emission_width_at_300_K_eV": 0.71}}, "ground_state": {"method": "r²SCAN", "program": "our DFT code", "energy_above_hull_meV_per_atom": 56, "magnetic_order": "none"}, "notes_on_the_results": {"notes": ["Aligned by the mean electrostatic potential, HSE06's valence-band top lies 0.74 eV below r²SCAN's, and its conduction-band bottom 0.32 eV above r²SCAN's, whose gap is 3.41 eV with the supercell's settings. Unless it is said below, a deep level stays put while those edges move, so its depth changes by that edge's shift.", "The formation energies and levels are from single points in our DFT code with r²SCAN, at the same k-point, on the structures that VASP relaxed: the perfect cell's and the defect's at a charge of +1, and also as the trapped electron distorts it. The elements' energies are our DFT code's too, as the chemical potentials are. The structures, the spins, the orbitals that decide which states count and the relaxation that follows a capture are VASP's. So are r²SCAN's own gap and band edges above, and the energy by which the perfect crystal traps a carrier, which therefore compares only roughly with the energies here.", "At the level (+1/0) the electron is localised on a single Nb (one with 1 F and 5 O neighbours). Its energy is taken from the orbital that it fills, in the distorted cell with that orbital empty, since r²SCAN would spread it out, and moves with the conduction-band bottom from r²SCAN to HSE06. It isn't known whether the defect can turn negative, since no starting structure put a second electron into the first one's distortion.", "At a charge of +1, it has 1 Al at 1.78 Å, 1 Nb at 2.58 Å and 1 Ba at 2.71 Å, where O had 1 Al at 1.79 Å, 1 Nb at 2.02 Å and 1 Ba at 2.65 Å, and lies 0.3 Å off the site. At a charge of 0 the defect has the localised electron. 77% of its orbital is on one Nb, with 6% on one O nearby. The Nb's 5 bonds to O, of 1.89 to 2.01 Å, lengthen by between 0.01 and 0.10 Å, and its bond to F, of 2.58 Å, shortens by 0.06 Å.", "These energies put the crystal 56 meV per atom above its competing phases of other formulas, so it is taken as level with them, which narrows the chemical potentials' range or fixes them.", "At a charge of 0 the defect can capture a hole from the valence-band top, which frees 3.89 eV. The atoms then move, by 3.0 amu^½ Å in mass-weighted distance, and give 1.02 eV to phonons, so the emission peaks at 2.86 eV. Of that relaxation, 0.37 eV is the correction for the cell's size, mostly for the ions' polarisation beyond it. The motion and its forces are only those within the cell. By the forces that set off that motion, the phonons' mean energy is 82 meV, and so the Huang–Rhys factor is 12. That makes the band 0.68 eV wide at half its height in the cold, and 0.71 eV at 300 K. The two states' parabolas cross 2.0 eV up, which is the classical barrier to capture without light. Any error in HSE06's gap passes into these energies. Stiff modes rule the phonons' mean energy, so the Huang–Rhys factor is a lower bound. The hole is taken from its band's edge, though by this method it first traps itself in this crystal, by 0.91 eV, which would lower the zero-phonon line by as much. In our tests in GaN, this method's emission peaks were 0.15 to 0.9 eV too low.", "At a charge of −1 the extra electrons spread widely from each of the search's usual starting structures that settled in PBEsol, whose conduction band lies too low. So four distorted starting structures were relaxed again at a k-point where that band lies 0.07 eV higher. None gave a settled structure with those electrons localised in the gap. A DX centre isn't ruled out.", "By this method an electron also traps itself in the perfect crystal, by 0.44 eV, so no more than the rest of its depth binds it to the defect.", "F₂ and O₂ are taken as no richer than at 1000 K and 1 bar, and all else is at 0 K. With the Fermi level less than 3.37 eV above the valence-band top its energy is below zero, so it would form until it had pushed the Fermi level back. No growth is in equilibrium with so unstable a crystal. Its own atoms' chemical potentials are on average 0.06 eV higher than those that are used, and one element's may be many times that, which would shift the formation energies, but not the levels."]}, "run_times": {"this_property": ["Our DFT code, r²SCAN single point (16 atoms, 45 k-points): 12 s on 4 vCPUs (Intel Xeon).", "Our DFT code, HSE06 single point with band energies (16 atoms, 24 k-points, bands at 5 k-points): 64 s on 16 vCPUs (Intel Xeon).", "Our DFT code, r²SCAN single point with band energies (16 atoms, 84 k-points, bands at 4 k-points): 24 s on 4 vCPUs (Intel Xeon).", "Our DFT code, r²SCAN DFPT Γ-point phonons, permittivity and Born charges with their ground state (16 atoms, 45 k-points, further k-points of its own for the field's response): 67 s on 16 vCPUs (Intel Xeon).", "Our DFT code, r²SCAN DFPT Γ-point phonons with their ground state (16 atoms, 160 k-points): 63 s on 16 vCPUs (Intel Xeon).", "pydefect, finite-size charge corrections, 15 runs: 2 to 5 s each on 4 vCPUs (AMD EPYC), summing to 44 s.", "Our DFT code, r²SCAN single point, 3 runs (80 atoms, 1 k-point): from 28 s (charged cell) to 40 s on 4 vCPUs (Intel Xeon), summing to 99 s.", "Our DFT code, r²SCAN single point with band energies (16 atoms, 84 k-points, bands at 15 k-points): 12 s on 4 vCPUs (Intel Xeon).", "Its runs, timed or not, include those on the perfect crystal, and any on an element, but not those behind its hull of competing phases."]}}